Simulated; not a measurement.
{"title": "First ligand exchange, on β-Si₃N₄(0001) with 6.0 NH₂ and 6.0 NH per nm²: Ge(NMe₂)₄ binds at N–H and loses NMe₂ as HNMe₂", "sort": "first ligand exchange", "process": "Steps of this sort occur in a precursor's half-cycle of atomic layer deposition. These molecules and this surface are one of many combinations that were calculated for comparison, and need not be a working process.", "equation": "N–H* + Ge(NMe₂)₄ → N–Ge(NMe₂)₃* + HNMe₂", "notation": "A star marks what is bound to the surface. NMe₂ is dimethylamido.", "surface": "β-Si₃N₄(0001) with 6.0 NH₂ and 6.0 NH per nm²", "molecules": ["Ge(NMe₂)₄, tetrakis(dimethylamino)germane", "HNMe₂, dimethylamine"], "series": [{"series": "on several surfaces: Ge(NMe₂)₄ binds at X–H and loses NMe₂ as HNMe₂", "what_changes": "the surface", "here": "β-Si₃N₄(0001) with 6.0 NH₂ and 6.0 NH per nm²"}, {"series": "on β-Si₃N₄(0001) with 6.0 NH₂ and 6.0 NH per nm²: M(NMe₂)₄ binds at N–H and loses NMe₂ as HNMe₂", "what_changes": "the central atom M", "here": "Ge"}, {"series": "on β-Si₃N₄(0001) with 6.0 NH₂ and 6.0 NH per nm²: GeL₄ binds at N–H and loses L as HL", "what_changes": "the ligand L", "here": "NMe₂"}], "method": {"slab": "The slab was cut from the bulk crystal, with five atomic planes. Its lowest layers are held at the bulk's places, and their cut bonds are capped with H. Its top was annealed with the learned potential PET-MAD-S 1.6, and r²SCAN+rVV10 then chose among several forms. The cell has r²SCAN+rVV10's own lattice constants. The crystal's own narrow channels run straight through the slab, to its held back. For this record DFT relaxed all but the 60 held atoms of the slab's 159 (Si₄₅N₆₉H₄₅), in a periodic cell of 13.16 by 13.16 Å at 120° (1.50 nm²) that is 30 Å high. Any DFT that went into making the slab beforehand, as for its lattice constants, was done in our DFT code, another plane-wave PAW code.", "dft": "Plane-wave PAW DFT in VASP 6.6.1, with a cutoff of 500 eV, the Γ point alone, Gaussian smearing of 0.01 eV and a dipole correction. Each gas is one molecule in a box, at the same cutoff. The PAW datasets are VASP's C_GW_new, Ge_d, H_GW, N_GW_new and Si, whose projectors are applied in real space on slabs. Structures were converged on r²SCAN+rVV10's own forces, to 0.03 eV/Å unless a doubt says otherwise, by our optimiser, in which a learned potential only chooses the next point, or for some of this step's minima by a preconditioned L-BFGS on DFT's forces alone. Each energy is then a single point from a fresh start, with its total moment held at a whole number. Where a closed shell on a slab had orbitals that polarise easily, or a narrow gap, a start with opposed moments was tried too, and a triplet if that won, if the gap was narrow or, in r²SCAN+rVV10, if one atom had filled and empty levels close together. A molecule with a small gap was tried at other total moments. Other methods began from r²SCAN+rVV10's moments, and on a slab kept an open shell's total. The lowest state is given, and that search can miss a lower one. The values in HSE06-D3(BJ), rev-vdW-DF2 and RPBE are such single points on r²SCAN+rVV10's structures, and not those methods' own minima or saddles. RPBE has no dispersion term, so can put a state that dispersion binds, as it does a large adsorbed molecule, far too high. Short launches in RPBE start each run, seed its spins, and print the charges of r²SCAN+rVV10's orbitals, which they then hold still. Their energies and forces, of which VASP can warn, aren't used.", "search": "Paths were searched with the potential PET-MAD (PET-MAD-S 1.6, learned from r²SCAN without spin), with D3(BJ) added. From 8 choices of reacting atoms it relaxed 160 poses with the bonds half made, tried to climb from 32 of them to saddles, and drove the bonds from 20 other starts, and found 31 paths, repeats included. The choices were of these sorts: at an NH₂ bonded to one Si, with that group's own hydrogen; at an NH bonded to two Si, with that group's own hydrogen; at an NH₂ bonded to one Si, whose proton is passed on by an NH bonded to two Si; at an NH bonded to two Si, whose proton is passed on by an NH₂ bonded to one Si. A second learned potential made 188 further searches for saddles and relaxed 200 poses of the adsorbed gas. 6 of the lowest paths were then tried in DFT. The record gives one that runs downhill from the gas if there is one, and otherwise the lowest, preferring those without side reactions. Each saddle has a negative curvature in DFT, and was followed down on both sides. A lower path, or another reaction altogether, may exist. Any barrier between the gas and the path's start wasn't searched for in DFT. For the adsorbed gas, DFT also began from a like step's form, with this step's elements put in and relaxed on a learned potential.", "clusters": "A value “on a cluster” is the slab's in HSE06-D3(BJ), plus the named method's less HSE06-D3(BJ)'s on C8H29GeN5Si, which is cut from each structure around the reacting atoms, with H on its 3 cut bonds. A gas is its own cluster. Those runs are PySCF's, all-electron and scalar-relativistic (X2C), with density fitting and no counterpoise correction. The functionals are in x2c-TZVPPall with added diffuse functions, and the VV10 and rVV10 terms are evaluated on densities that were converged without them. Whatever the cluster leaves out, such as most of a molecule's binding by dispersion, stays the hybrid's. As a test of the cut, the change from r²SCAN+rVV10 to HSE06-D3(BJ) in the reaction energy differs by 0.09 eV between cluster and slab, or 28% of that value. In six other cases, ωB97M-V's values on a cluster lay a mean 0.07 eV (6%) from its values on the whole slab in our DFT code, mostly binding more, and 0.19 eV (25%) for one adsorption.", "zero_point_terms": "They are harmonic, from the vibrations of 17 atoms at and around the reacting bonds, with all the others held. Each is for r²SCAN+rVV10's own states, and needn't suit a method whose value is between others. None is given for a value whose free molecule isn't wholly among those atoms. DFT's are from central differences of 0.03 Å, which soften the turning of an X–H, so that a free H₂'s or HF's reads up to about 200i cm⁻¹. "}, "known_errors": ["This sort of step missed our check against measurements. Against 4 measured apparent activation energies, of silanes with silica's OH and of water with Al–CH₃, with zero-point terms added, r²SCAN+rVV10 was off by 0.27 eV on average (31% of their mean size), and too low in 2. On the same structures the error was 0.26 eV (30%) in HSE06-D3(BJ), 0.28 eV (33%) in rev-vdW-DF2, 0.48 eV (56%) in RPBE. Of 5 differences over 0.3 eV between those cases, r²SCAN+rVV10 had the right sign in 3, and was off by 0.45 eV (55%) on average. One reference was measured in supercritical CO₂, and one is our slope through two measured rates. No barrier of a metal precursor, or on a nitride, was checked. As a rough test of energies, one molecule's ligand exchanges in r²SCAN+rVV10 released this share of a whole cycle's measured heat, which includes the film's condensation: 72% for Al₂O₃. These checks, and any counts of repeated searches, are from calculations in our DFT code, another code. On our DFT code's structures for 81 cases, VASP's barriers and energies differed from that code's by a mean 0.016 eV in r²SCAN+rVV10 (1.4% of their mean size), by 0.009 eV or less in HSE06-D3(BJ) and RPBE (under 1%), and by 0.031 eV in rev-vdW-DF2 (3%). In the 38 quickest of 64 cases that were repeated whole, r²SCAN+rVV10's values differed by a median 0.013 eV (1%). But three of those searches ended with another path or site, and had values up to fourfold, or 1.5 eV, apart.", "In 97 random steps of this kind, searched with one potential, a second search with twice the tries found a path more than 0.1 eV lower, or one with no barrier, in 16, where barriers averaged 0.9 eV. Three slower ones hadn't ended, and neither search can find a mechanism that wasn't among its routes.", "In our DFT code, a finer k-mesh moved barriers and reaction energies by under 0.01 eV on average (under 1%), and by 0.17 eV at most.", "Energies are electronic ones, extrapolated to no smearing, with no zero-point, thermal or entropy terms and no spin–orbit coupling. They hold for this slab and coverage, and the slab's size wasn't varied for this case."], "reacting_bonds": {"site_and_mechanism": "at an NH₂ bonded to one Si, with that group's own hydrogen", "bonds_to_form": ["H137–N162", "Ge160–N134"], "bonds_to_break": ["N134–H137"], "bonds_free_to_break_or_stay": ["Ge160–N162"]}, "outcome": "One saddle was found on the path.", "values": [{"quantity": "barrier", "definition": "The energy of the saddle less that of the adsorbed complex. The path itself starts 0.22 eV above the latter, and no barrier between those two was calculated. In RPBE, another of the path's saddles or minima gives a larger value, which is the one given.", "eV": {"r²SCAN+rVV10": 1.99, "HSE06-D3(BJ)": 2.09, "rev-vdW-DF2": 1.98, "RPBE": 2.81, "ωB97M-V on a cluster": null}, "agreement": "The slab's 3 methods with dispersion span 0.11 eV, or 6% of r²SCAN+rVV10's value.", "zero_point_term_to_add_eV": {"r²SCAN+rVV10": -0.01}}, {"quantity": "saddle's energy from the gas", "definition": "The energy of the saddle less that of the reactants apart. It's negative where the saddle lies below the gas's level.", "eV": {"r²SCAN+rVV10": 1.15, "HSE06-D3(BJ)": 1.26, "rev-vdW-DF2": 1.25, "RPBE": 3.32, "ωB97M-V on a cluster": 1.32}, "agreement": "The slab's 3 methods with dispersion agree on the sign, and span 0.11 eV, or 10% of r²SCAN+rVV10's value. RPBE, without dispersion, has the same sign as r²SCAN+rVV10."}, {"quantity": "reverse barrier", "definition": "The energy of the saddle less that of the path's end.", "eV": {"r²SCAN+rVV10": 1.93, "HSE06-D3(BJ)": 2.12, "rev-vdW-DF2": 1.85, "RPBE": 2.25, "ωB97M-V on a cluster": 2.16}, "agreement": "The slab's 3 methods with dispersion span 0.27 eV, or 14% of r²SCAN+rVV10's value.", "zero_point_term_to_add_eV": {"r²SCAN+rVV10": -0.02}}, {"quantity": "largest rise", "definition": "Each method's own largest rise from one state to a later one, between the reactants and the products, among the states that it calculated. In r²SCAN+rVV10 it's from the adsorbed complex to the saddle.", "eV": {"r²SCAN+rVV10": 1.99, "HSE06-D3(BJ)": 2.09, "rev-vdW-DF2": 1.98, "RPBE": 3.32, "ωB97M-V on a cluster": null}, "agreement": "The slab's 3 methods with dispersion span 0.11 eV, or 6% of r²SCAN+rVV10's value.", "zero_point_term_to_add_eV": {"r²SCAN+rVV10": -0.01}}, {"quantity": "adsorption energy", "definition": "The energy of the adsorbed complex less that of the reactants apart. It's negative where the gas binds, before it reacts. Only places near the reacting sites were searched.", "eV": {"r²SCAN+rVV10": -0.85, "HSE06-D3(BJ)": -0.83, "rev-vdW-DF2": -0.73, "RPBE": 0.62, "ωB97M-V on a cluster": null}, "agreement": "The slab's 3 methods with dispersion agree on the sign, and span 0.12 eV, or 14% of r²SCAN+rVV10's value. RPBE, without dispersion, has the opposite sign to r²SCAN+rVV10."}, {"quantity": "reaction energy", "definition": "The energy of the products apart less that of the reactants apart. It's negative where the step releases energy. The surface after was relaxed from this path's end, and may not be in its lowest form.", "eV": {"r²SCAN+rVV10": -0.31, "HSE06-D3(BJ)": -0.38, "rev-vdW-DF2": -0.16, "RPBE": 0.91, "ωB97M-V on a cluster": -0.38}, "agreement": "The slab's 3 methods with dispersion agree on the sign, and span 0.22 eV, or 71% of r²SCAN+rVV10's value. RPBE, without dispersion, has the opposite sign to r²SCAN+rVV10."}, {"quantity": "reaction energy to the lowest product found", "definition": "The same equation's energy, to the lowest product of a separate search over sites and conformers, which a learned potential proposed and DFT relaxed. No path to that product was calculated. This case's series take this value. Its route or site, before it relaxed: at an NH₂ bonded to one Si, with that group's own hydrogen. In it N134 is bonded to H140, Si86 and Ge160; Ge160 is bonded to N134, N189, N171 and N180.", "eV": {"r²SCAN+rVV10": -0.44, "HSE06-D3(BJ)": -0.53, "rev-vdW-DF2": -0.33, "RPBE": 0.63}, "agreement": "The slab's 3 methods with dispersion agree on the sign, and span 0.20 eV, or 45% of r²SCAN+rVV10's value. RPBE, without dispersion, has the opposite sign to r²SCAN+rVV10."}, {"quantity": "reaction energy before anything leaves", "definition": "The energy of the path's end less that of the reactants apart.", "eV": {"r²SCAN+rVV10": -0.78, "HSE06-D3(BJ)": -0.86, "rev-vdW-DF2": -0.6, "RPBE": 1.07, "ωB97M-V on a cluster": -0.85}, "agreement": "The slab's 3 methods with dispersion agree on the sign, and span 0.26 eV, or 33% of r²SCAN+rVV10's value. RPBE, without dispersion, has the opposite sign to r²SCAN+rVV10."}, {"quantity": "desorption energy of what leaves", "definition": "The energy of the products apart less that of the path's end. It includes the surface's relaxation afterwards, and no barrier to it was searched for.", "eV": {"r²SCAN+rVV10": 0.48, "HSE06-D3(BJ)": 0.47, "rev-vdW-DF2": 0.44, "RPBE": -0.16, "ωB97M-V on a cluster": 0.47}, "agreement": "The slab's 3 methods with dispersion agree on the sign, and span 0.04 eV, or 8% of r²SCAN+rVV10's value. RPBE, without dispersion, has the opposite sign to r²SCAN+rVV10.", "zero_point_term_to_add_eV": {"r²SCAN+rVV10": -0.04}}], "notes": ["No rate is given, since the barrier or the vibrations that were calculated don't support one.", "ωB97M-V on a cluster gave no energy for the path's start and the adsorbed complex. That calculation wasn't run.", "HSE06-D3(BJ)'s exact exchange is on VASP's coarser grid (PRECFOCK = Fast). "], "states": {"about": "All of these are r²SCAN+rVV10's, unless a key names another method. An atom's number is its place in the cell, and a bonded neighbour is any atom within about 1.3 times the sum of the covalent radii, which at a saddle can be a mere contact. Energies count from the surface before the step, with any arriving gas far away. An imaginary wavenumber is from DFT's curvature along a direction that the optimiser's model gave, so its size is roughly a lower limit. Stiff vibrations are the harmonic ones above 1300 cm⁻¹, of the atoms around the reacting bonds alone. A slab's gap and edges are those of the whole thin slab at its k-points, surface states and underside included, so they aren't the material's own. Where a molecule has no bound empty level, its LUMO is a state of its box. The dipole is the whole cell's, and is positive where its positive end is on top. Bader's charges are from VASP's smooth valence density, in basins that critic2 found, and in tests lay up to 0.23 e from those of our DFT code (about 6% of Si's, and 10% of H's). ", "in_order": [{"state": "the surface before the step", "is": "a minimum", "lengths_Å": {"N134–H137": 1.01}, "stiff_vibrations_per_cm": [1526, 3503, 3603], "bonded_neighbours_Å": {"N134": "H140 1.01, H137 1.01, Si86 1.73", "H137": "N134 1.01"}, "bader_charges_e": {"N134": -1.65, "H137": 0.42}, "gap_eV": {"r²SCAN+rVV10": 3.71, "HSE06-D3(BJ)": 4.14}, "band_edges_from_the_vacuum_eV": {"r²SCAN+rVV10": {"highest_filled": -4.24, "lowest_empty": -0.54}, "HSE06-D3(BJ)": {"highest_filled": -4.86, "lowest_empty": -0.72}}, "dipole_e_Å": 0.75}, {"state": "the arriving gas", "is": "a molecule of GeC₈H₂₄N₄", "lengths_Å": {"Ge160–N162": 1.83}, "bonded_neighbours_Å": {"Ge160": "N171 1.83, N162 1.83, N189 1.83, N180 1.83", "N162": "C161 1.45, C163 1.45, Ge160 1.83"}, "bader_charges_e": {"Ge160": 2.16, "N162": -1.32}, "homo_lumo_gap_eV": {"r²SCAN+rVV10": 4.58, "HSE06-D3(BJ)": 4.98}}, {"state": "the adsorbed complex", "is": "a minimum off the path, the lowest that was found with the gas whole, which may lie at another site", "energy_eV": -0.85, "lengths_Å": {"Ge160–N162": 1.84, "N180–H147": 2.13, "N162–H137": 2.14}, "bonded_neighbours_Å": {"H137": "N134 1.02", "H147": "N143 1.02", "Ge160": "N189 1.83, N180 1.84, N162 1.84, N171 1.86", "N162": "C163 1.45, C161 1.45, Ge160 1.84", "N180": "C181 1.45, C179 1.46, Ge160 1.84"}, "bader_charges_e": {"H137": 0.48, "H147": 0.46, "Ge160": 2.12, "N162": -1.29, "N180": -1.3, "sum over the atoms from the gas": 0.02}, "gap_eV": {"r²SCAN+rVV10": 3.38, "HSE06-D3(BJ)": 3.77}, "dipole_e_Å": 0.99}, {"state": "the path's start", "is": "a minimum", "energy_eV": -0.62, "lengths_Å": {"H137–N162": 2.3, "Ge160–N134": 3.98, "N134–H137": 1.02, "Ge160–N162": 1.84}, "bonded_neighbours_Å": {"N134": "H140 1.01, H137 1.02, Si86 1.72", "H137": "N134 1.02", "Ge160": "N171 1.82, N162 1.84, N180 1.84, N189 1.84", "N162": "C161 1.45, C163 1.45, Ge160 1.84"}, "bader_charges_e": {"N134": -1.69, "H137": 0.46, "Ge160": 2.14, "N162": -1.31, "sum over the atoms from the gas": 0.0}, "gap_eV": {"r²SCAN+rVV10": 3.55, "HSE06-D3(BJ)": 3.98}, "dipole_e_Å": 0.78}, {"state": "the saddle", "is": "a saddle", "energy_eV": 1.15, "lengths_Å": {"H137–N162": 1.08, "Ge160–N134": 2.38, "N134–H137": 1.68, "Ge160–N162": 2.07}, "angles_deg": {"N134–H137–N162": 139, "Ge160–N162–H137": 85, "H137–N134–Ge160": 65, "N162–Ge160–N134": 71}, "bonded_neighbours_Å": {"N134": "H140 1.02, Si86 1.72, Ge160 2.38", "H137": "N162 1.08", "Ge160": "N171 1.83, N180 1.87, N189 1.91, N162 2.07, N134 2.38", "N162": "H137 1.08, C161 1.47, C163 1.48, Ge160 2.07"}, "bader_charges_e": {"N134": -1.78, "H137": 0.53, "Ge160": 2.07, "N162": -1.26}, "gap_eV": {"r²SCAN+rVV10": 3.48, "HSE06-D3(BJ)": 3.95}, "dipole_e_Å": 0.72}, {"state": "the path's end", "is": "a minimum", "energy_eV": -0.78, "lengths_Å": {"H137–N162": 1.02, "Ge160–N134": 1.84, "N134–H137": 6.55, "Ge160–N162": 6.49}, "bonded_neighbours_Å": {"N134": "H140 1.02, Si86 1.73, Ge160 1.84", "H137": "N162 1.02", "Ge160": "N134 1.84, N189 1.84, N171 1.84, N180 1.87", "N162": "H137 1.02, C161 1.45, C163 1.45"}, "bader_charges_e": {"N134": -1.77, "H137": 0.46, "Ge160": 2.12, "N162": -1.19}, "gap_eV": {"r²SCAN+rVV10": 3.87, "HSE06-D3(BJ)": 4.34}, "dipole_e_Å": 0.5}, {"state": "the surface after the step", "is": "a minimum", "lengths_Å": {"Ge160–N134": 1.83}, "stiff_vibrations_per_cm": [3351], "bonded_neighbours_Å": {"N134": "H140 1.02, Si86 1.73, Ge160 1.83", "Ge160": "N134 1.83, N171 1.84, N189 1.84, N180 1.87"}, "bader_charges_e": {"N134": -1.77, "Ge160": 2.12}, "gap_eV": {"r²SCAN+rVV10": 3.81, "HSE06-D3(BJ)": 4.24}, "band_edges_from_the_vacuum_eV": {"r²SCAN+rVV10": {"highest_filled": -4.47, "lowest_empty": -0.66}, "HSE06-D3(BJ)": {"highest_filled": -5.1, "lowest_empty": -0.86}}, "dipole_e_Å": 0.56}, {"state": "the leaving gas", "is": "a molecule of C₂H₇N", "lengths_Å": {"H137–N162": 1.01}, "bonded_neighbours_Å": {"H137": "N162 1.01", "N162": "H137 1.01, C163 1.45, C161 1.45"}, "bader_charges_e": {"H137": 0.4, "N162": -1.14}, "homo_lumo_gap_eV": {"r²SCAN+rVV10": 5.13, "HSE06-D3(BJ)": 5.61}}]}, "structures": {"about": "Positions in Å of the reacting groups and the atoms that hold them, with the vacuum along +z. The slab is periodic in its plane, so two bonded atoms may be printed a cell apart. The minima and saddles are r²SCAN+rVV10's.", "the path's start": "Si86 1.54 9.81 13.02; N134 2.10 8.96 14.40; H137 1.89 9.39 15.30; H140 1.83 7.98 14.42; Ge160 2.40 9.15 18.37; C161 0.50 7.72 16.90; N162 0.88 9.05 17.34; C163 -0.26 9.92 17.50; H164 -0.12 7.19 17.65; H165 -0.08 7.78 15.97; H166 1.39 7.11 16.70; H167 0.01 10.84 18.02; H168 -0.68 10.20 16.52; H169 -1.07 9.44 18.08; C170 4.56 8.22 16.75; N171 3.68 7.97 17.87; C172 3.60 6.57 18.23; H173 4.57 9.28 16.51; H174 5.59 7.91 16.99; H175 4.26 7.67 15.84; H176 4.58 6.19 18.55; H177 2.89 6.42 19.05; H178 3.27 5.94 17.38; C179 4.05 11.29 19.12; N180 3.12 10.82 18.10; C181 2.39 11.89 17.46; H182 3.55 11.79 19.97; H183 4.75 12.02 18.68; H184 4.63 10.46 19.51; H185 1.70 12.43 18.13; H186 3.09 12.64 17.07; H187 1.82 11.50 16.62; C188 0.85 9.17 20.75; N189 2.05 8.67 20.11; C190 3.14 8.50 21.05; H191 0.97 10.17 21.19; H192 0.02 9.21 20.03; H193 0.54 8.49 21.56; H194 4.04 8.17 20.52; H195 3.39 9.43 21.59; H196 2.89 7.74 21.79", "the saddle": "Si86 1.52 9.80 13.14; N134 1.91 9.02 14.62; H137 0.51 8.96 15.55; H140 1.93 8.01 14.48; Ge160 2.24 9.14 16.98; C161 -0.44 7.95 17.17; N162 0.21 9.12 16.58; C163 -0.60 10.35 16.62; H164 -0.46 8.02 18.26; H165 -1.46 7.85 16.79; H166 0.12 7.05 16.90; H167 -0.57 10.84 17.60; H168 -0.24 11.05 15.87; H169 -1.64 10.11 16.38; C170 4.44 7.82 15.89; N171 3.35 7.69 16.82; C172 2.85 6.36 17.03; H173 4.76 8.86 15.86; H174 5.28 7.20 16.22; H175 4.20 7.51 14.86; H176 3.68 5.69 17.31; H177 2.12 6.35 17.85; H178 2.37 5.93 16.13; C179 4.10 10.87 18.04; N180 3.19 10.75 16.91; C181 2.33 11.92 16.80; H182 3.59 11.06 19.00; H183 4.78 11.71 17.85; H184 4.70 9.97 18.15; H185 1.65 12.05 17.67; H186 2.94 12.82 16.72; H187 1.74 11.82 15.89; C188 1.04 9.67 19.63; N189 1.92 8.84 18.84; C190 2.92 8.26 19.71; H191 1.56 10.50 20.13; H192 0.24 10.10 19.03; H193 0.56 9.08 20.43; H194 3.68 7.72 19.13; H195 3.44 9.02 20.31; H196 2.46 7.55 20.41", "the path's end": "Si86 1.53 9.83 13.06; N134 2.00 8.97 14.49; H137 -4.79 9.45 15.95; H140 1.78 7.98 14.35; Ge160 2.26 9.20 16.30; C161 -5.01 8.77 17.83; N162 -4.21 9.40 16.79; C163 -3.81 10.75 17.16; H164 -4.40 8.61 18.73; H165 -5.89 9.37 18.13; H166 -5.36 7.80 17.49; H167 -3.19 10.72 18.06; H168 -3.21 11.19 16.36; H169 -4.67 11.41 17.37; C170 4.52 7.61 16.39; N171 3.18 7.74 16.94; C172 2.46 6.48 16.91; H173 5.05 8.56 16.47; H174 5.09 6.85 16.95; H175 4.52 7.30 15.33; H176 3.00 5.73 17.52; H177 1.46 6.61 17.33; H178 2.36 6.06 15.90; C179 3.98 10.54 18.06; N180 3.30 10.67 16.77; C181 2.51 11.90 16.79; H182 3.28 10.61 18.91; H183 4.72 11.34 18.17; H184 4.50 9.58 18.14; H185 1.68 11.87 17.52; H186 3.14 12.75 17.04; H187 2.11 12.08 15.79; C188 -0.44 10.00 16.83; N189 0.67 9.16 17.22; C190 0.71 8.94 18.65; H191 -0.49 10.93 17.41; H192 -0.36 10.28 15.77; H193 -1.39 9.47 16.97; H194 1.59 8.36 18.93; H195 0.73 9.89 19.22; H196 -0.18 8.39 18.97"}, "run_times": ["search for the step's paths with the learned potential PET-MAD and D3(BJ) (196 atoms): 11,499 s on 16 vCPUs (AMD EPYC).", "first guesses at the step's saddles with the learned potential PET-MAD and D3(BJ) (196 atoms): 857 s on 16 vCPUs (AMD EPYC).", "searches for saddles and their ends with a learned potential, and not DFT, 3 runs (196 atoms): 50 to 468 s each on one shared H100.", "relaxations with a learned potential, and not DFT, 2 runs (186 to 196 atoms): 39 to 68 s each on one shared H100.", "checks of the proposed structures with the learned potential PET-MAD and D3(BJ), 2 runs (196 atoms): 72 to 776 s each on 8 vCPUs (AMD EPYC).", "search for the lowest product with the learned potential PET-MAD and D3(BJ) (196 atoms): 1,399 s on 16 vCPUs (AMD EPYC).", "single points of a molecule or a capped cluster in HSE06-D3(BJ), ωB97M-V, r²SCAN+rVV10, in a triple-zeta basis, in PySCF, 2 runs (7 to 10 atoms): 24 to 27 s each on 8 vCPUs (AMD EPYC).", "single points of a molecule or a capped cluster in HSE06-D3(BJ), ωB97M-V, r²SCAN+rVV10, in a triple-zeta basis, in PySCF, 4 runs (34 to 44 atoms): 292 to 642 s each on 16 vCPUs (AMD EPYC, Intel Xeon)."]}